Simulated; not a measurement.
{"formula": "La5Sn3I", "space_group": "P6_3/mcm", "property": "magnetic moments under pressure", "method": {"name": "r²SCAN, from cells of slightly less and more volume with the shape and atoms relaxed, at 0 K", "program": "dft", "known_error": "In our tests of r²SCAN on three strongly magnetic metals, the net moment's fall with pressure was within 12% of the measured one in two of them, but three times too small in YFe₂, and in 29 crystals whose d ln m/d ln V was 1 or more, another meta-GGA found no magnetic order in half, and typically differed by a factor of two in the rest."}, "notes": ["The values leave out spin–orbit coupling.", "The remaining notes are on the crystal's structure and ground state.", "r²SCAN can give a metal moments that are too large, or that the real one lacks, and can choose the wrong order."], "caution": "The crystal's structure or ground state is in some doubt; see the notes after the results.", "values": {"log_moment_slope_with_log_volume": 0.27, "hydrostatic_bulk_modulus_GPa": 50.8}, "structure": {"cell": {"a": 9.794, "c": 7.164}, "sites": [["La", "4d", "1/3", "2/3", 0], ["La", "6g", 0.278, 0, 0.25], ["Sn", "6g", 0.6151, 0, 0.25], ["I", "2b", 0, 0, 0]], "relaxed_in": "r²SCAN", "starting_structure": "a measured one from the Crystallography Open Database"}, "ground_state": {"method": "r²SCAN", "program": "dft", "energy_above_hull_meV_per_atom": 0, "magnetic_order": "ferromagnetic"}, "notes_on_the_results": {"notes": ["With 2% less and more volume (steps of 0.02 in ln V), and the shape and atoms relaxed, in the same magnetic order, the pressure changes by +1.06 and −0.97 GPa, which is a bulk modulus of 50.8 GPa. Each 1% of volume changes a by 0.25% and c by 0.50%.", "The integral of the spin density's size, which is 0.29 μB per atom, changes by −0.53% when squeezed and by +0.54% when stretched, so d ln m/d ln V is 0.27. The net moment doesn't change.", "The remaining notes are on the crystal's structure and ground state.", "Its volume ends 5% larger than in the measured structure from which it began, which is beyond the usual error."]}, "run_times": {"this_property": ["r²SCAN relaxation in a fixed cell, 5 runs (18 atoms, 175 k-points, spin-polarised): from 26 s (1 step) to 83 s (4 steps) on 16 vCPUs (AMD EPYC), summing to 4.2 min."]}}